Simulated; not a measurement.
{"subject": "A step of wet etching: the Si–C bond of SiF₃–CH₃, attacked in water by H₃O⁺ (hydrolysis), with 3 further water molecules", "context": "The cluster is a free molecule that stands for one site of a low-k organosilicate, with no lattice to hold it. The etchant is met in acid baths. Clusters and etchants are crossed systematically, so this needn't be a workable etch, and one step's rate isn't a film's etch rate.", "cluster_smiles": "F[Si:1](F)(F)[CH3:2]", "etchant_smiles": "[OH3+:3]", "numbered_atoms": "1 is the centre, 2 leaves it, and 3 or an atom like it attacks. Protons on N, O, S and halogens are free to move, so the names are of the starting forms.", "total_charge": 1, "method": {"search": "A learned potential (OrbMol-v2), with a correction for the solvent that we fitted to DFT, searched at random for the complexes, intermediates and saddles, with protons passing directly or by way of the other molecules. It kept only paths on which the named etchant breaks the named bond, though a water may bind the centre too, and which leave the cluster's other bonds whole. So an attack by another of the molecules, on another bond or on a capping group may be faster. Most of that search ran on a quicker network that we taught to copy the potential, which then refined the lowest. All structures are closed shells, so no path by way of radicals, or of the solid's own electrons and holes, was searched.", "structures_and_vibrations": "B3LYP-D4 in PySCF, in a C-PCM continuum of water with SMD's radii (but at least 2 Å for metals), then converged the lowest candidates, followed each saddle downhill to both its ends by relaxations in short steps, and gave the vibrations, by differences of its forces. Its basis is def2-SVP on H to F, and def2-TZVP on heavier atoms without the main groups' f functions, with diffuse functions on N, chalcogens and halogens. Every structure, vibration and energy here is from DFT or beyond. ", "energies": "Final energies are single points by PySCF, in the def2-TZVPD basis with density fitting, in SMD's continuum of water at 25 °C, with SMD18's radii for Br and I and at least 2 Å for each metal. Elements past Kr have def2's scalar-relativistic core potentials, and there is no other relativity, no spin–orbit coupling and no counterpoise correction. The second continuum is C-PCM, with 1.2 times the van der Waals radii (1.32 Å for H, and at least 2.4 Å for metals) and no surface tensions. The values in a vacuum are on the same structures. There most ions with two or more negative charges don't bind their last electrons, which only the basis holds in. CCSD(T) is a composite estimate of its basis limit in a vacuum, with ωB97M-V's solvation energy added: Hartree–Fock in quadruple zeta, MP2's correlation extrapolated from triple and quadruple zeta (both by PySCF), and Psi4's DLPNO-CCSD(T) less its local MP2 in triple zeta, with its normal cut-offs, but for a tight one on pairs and looser ones on triples. The bases are jun-cc-pV(n+d)Z for H, B to F and Al to Cl, cc-pwCVnZ for the d block, and aug-cc-pwCVnZ less its highest diffuse shell for the heavier p block, with core potentials from Cu on. The d block's outer cores and the heavier p block's d shells are correlated, and other cores are frozen. On 14 small reactions of ours, the local approximation was 0.014 eV (0.6% of their mean size) from canonical CCSD(T) on average, and at most 0.04 eV (3%), and bound every complex a little too weakly.", "charges_and_bond_orders": "Charges, Wiberg's bond orders (both in intrinsic atomic orbitals) and frontier levels are ωB97M-V's in SMD. Atoms are numbered by their lines in that point's own structure, and angles are in degrees.", "free_energies": "A free energy adds to each method's energy the zero-point and thermal terms of a rigid rotor and harmonic oscillator, with Grimme's free-rotor entropy for soft modes, at 1 mol/L. Each state is the lowest arrangement that was found for it, with no symmetry number or entropy of conformers, so values are for one bond. Changes of conformer and of hydrogen bonds, the moves of protons away from an intermediate's centre or within the reactants' and products' complexes, and a metal's uptake of water are all taken to be fast.", "barriers_and_rates": "The barrier is the largest rise in free energy along the path, from the separate reactants, their complex, or any intermediate that is reached before that rise's top. B3LYP-D4, with estimated thermal terms, judges which minima off the path are so reached. But where such a minimum seemed deep enough to raise the barrier, and its way in lay within about 30 kJ/mol of that top, ωB97M-V at 25 °C settles it for all methods. Every method's barrier is along the path that is lowest by ωB97M-V, which needn't be its own lowest. Rates are Eyring's, with no tunnelling or recrossing. The continuum is that of pure water at 25 °C at every temperature, which is a rough stand-in for a hot or concentrated bath, and its own entropy is counted in the energy. Bringing molecules together costs a gas's entropy here, so a barrier from the separate reactants probably grows too fast with temperature, by roughly 15 kJ/mol in 100 K, and these rates give no reliable activation energy."}, "known_errors": "These calculations missed their check against measurements, in every method. On 31 measured rates of molecules in water, ωB97M-V's barriers are 13 kJ/mol (17%) off on average, which is over a hundredfold in rate. It orders 49 of 53 clearly different pairs of molecules' rates rightly, but its differences are about as far off as the measured ones are large. Against 19 etch rates of Si, Ge and their compounds, each taken as one site's barrier, it's 27 kJ/mol (30%) off, and orders only 16 of 21 clear pairs rightly, so it doesn't predict selectivities. Its 22 activation energies are 30 kJ/mol (51%) too low on average. No molecule tested an oxidation, fluoride's attack on Si, or any bond of Si or Ge but Si–O, and nothing tested HfO₂, ZrO₂, a low-k film or any III–V compound but AlN. H₃O⁺ has to stay beside the bond, and one of its own few waters attacks, so its barrier is probably higher than in a bath. Water's own path also runs in such a bath, so a barrier above water's doesn't mean that this etchant slows the step. In our own tests, three new searches in place of the one, with an earlier and less thorough way of following them up, moved 102 barriers by 4 kJ/mol (6%) on average, 13 of them by over 10, and by at most 26. Converging and vibrating the structures again in a triple-zeta basis on every atom moved 21 smaller cases' barriers by 1.2 kJ/mol (1.4%) on average, and by at most 4. The forces leave out the grid's response. Adding it, on a finer grid, moved 34 structures' free energies by 0.3 kJ/mol on average (0.4% of a typical barrier), and by at most 3.", "separate_reactants": {"about": "The zero of every level is the cluster alone at 1 mol/L, and the etchant together with its waters at 1 mol/L, each in the continuum.", "cluster": {"centre": "Si2", "centre's_charge": 2.04, "centre's_neighbours": [{"atoms": "Si2–C1", "group": "CH₃, which leaves", "length_ang": 1.815, "bond_order": 0.85, "charge": -0.97}, {"atoms": "Si2–F3", "group": "F", "length_ang": 1.599, "bond_order": 0.65, "charge": -0.57, "hydrogen_bonds_accepted": 0, "angle_from_the_leaving_atom": 113}, {"atoms": "Si2–F4", "group": "F", "length_ang": 1.599, "bond_order": 0.65, "charge": -0.57, "hydrogen_bonds_accepted": 0, "angle_from_the_leaving_atom": 113}, {"atoms": "Si2–F5", "group": "F", "length_ang": 1.599, "bond_order": 0.65, "charge": -0.57, "hydrogen_bonds_accepted": 0, "angle_from_the_leaving_atom": 113}], "highest_filled_eV": -12.514, "lowest_empty_eV": 0.85}, "etchant_with_its_waters": {"molecules": "H₃O⁺ + 3 H₂O", "highest_filled_eV": -12.24, "imaginary_modes_counted_as_real_per_cm": ["30i"]}}, "mechanism": "associative: the centre takes a new group, and the bond breaks afterwards", "lowest_path_found": [{"point": "the reactants' complex", "molecules": "SiCH₃F₃ + H₃O⁺ + 3 H₂O", "free_energy_at_25_C_kJ_per_mol": {"ωB97M-V": 38.6, "PBE0-D3(BJ)": 35.5, "r²SCAN-D4": 35.9, "LC-ωPBE-D3(BJ)": 40.9, "CCSD(T)": 38.8, "ωB97M-V in C-PCM": 42.5}, "energy_without_thermal_terms_by_ωB97M-V_kJ_per_mol": -14.5, "centre": "Si2", "centre's_charge": 2.03, "centre's_neighbours": [{"atoms": "Si2–C5", "group": "CH₃, which leaves", "length_ang": 1.811, "bond_order": 0.86, "charge": -0.96}, {"atoms": "Si2–F1", "group": "F", "length_ang": 1.601, "bond_order": 0.65, "charge": -0.56, "hydrogen_bonds_accepted": 1, "angle_from_the_leaving_atom": 114}, {"atoms": "Si2–F3", "group": "F", "length_ang": 1.601, "bond_order": 0.65, "charge": -0.56, "hydrogen_bonds_accepted": 1, "angle_from_the_leaving_atom": 114}, {"atoms": "Si2–F4", "group": "F", "length_ang": 1.602, "bond_order": 0.65, "charge": -0.56, "hydrogen_bonds_accepted": 1, "angle_from_the_leaving_atom": 114}], "imaginary_modes_counted_as_real_per_cm": ["20i"]}, {"point": "saddle 1", "what": "Between the two ends of its descents, Si2–O7 forms and H16 moves from O7 to O6.", "unstable_mode_per_cm": "75i", "that_mode_mostly_changes": ["O6–H16", "Si2–O7", "O7–H16"], "free_energy_at_25_C_kJ_per_mol": {"ωB97M-V": 104.0, "PBE0-D3(BJ)": 104.3, "r²SCAN-D4": 98.3, "LC-ωPBE-D3(BJ)": 104.0, "CCSD(T)": 114.5, "ωB97M-V in C-PCM": 127.2}, "energy_without_thermal_terms_by_ωB97M-V_kJ_per_mol": 35.7, "centre": "Si2", "centre's_charge": 1.95, "centre's_neighbours": [{"atoms": "Si2–C5", "group": "CH₃, which leaves", "length_ang": 1.846, "bond_order": 0.79, "charge": -0.95}, {"atoms": "Si2–F1", "group": "F", "length_ang": 1.681, "bond_order": 0.54, "charge": -0.63, "hydrogen_bonds_accepted": 0, "angle_from_the_leaving_atom": 101}, {"atoms": "Si2–F3", "group": "F", "length_ang": 1.676, "bond_order": 0.55, "charge": -0.63, "hydrogen_bonds_accepted": 0, "angle_from_the_leaving_atom": 103}, {"atoms": "Si2–F4", "group": "F", "length_ang": 1.655, "bond_order": 0.6, "charge": -0.6, "hydrogen_bonds_accepted": 0, "angle_from_the_leaving_atom": 112}, {"atoms": "Si2–O7", "group": "OH₂", "length_ang": 1.859, "bond_order": 0.45, "charge": -0.7, "hydrogen_bonds_accepted": 1, "angle_from_the_leaving_atom": 108}], "other_changing_bonds": [{"atoms": "O6–H16", "length_ang": 1.364, "bond_order": 0.29}, {"atoms": "O7–H16", "length_ang": 1.096, "bond_order": 0.54}]}, {"point": "intermediate 1", "what": "an adduct", "molecules": "SiCH₄OF₃⁻ + 2 H₃O⁺ + H₂O", "free_energy_at_25_C_kJ_per_mol": {"ωB97M-V": 81.7, "PBE0-D3(BJ)": 81.2, "r²SCAN-D4": 75.6, "LC-ωPBE-D3(BJ)": 80.9, "CCSD(T)": 92.7, "ωB97M-V in C-PCM": 103.0}, "energy_without_thermal_terms_by_ωB97M-V_kJ_per_mol": 12.3, "centre": "Si2", "centre's_charge": 1.93, "centre's_neighbours": [{"atoms": "Si2–C5", "group": "CH₃, which leaves", "length_ang": 1.859, "bond_order": 0.79, "charge": -0.94}, {"atoms": "Si2–F1", "group": "F", "length_ang": 1.702, "bond_order": 0.51, "charge": -0.65, "hydrogen_bonds_accepted": 0, "angle_from_the_leaving_atom": 97}, {"atoms": "Si2–F3", "group": "F", "length_ang": 1.793, "bond_order": 0.41, "charge": -0.6, "hydrogen_bonds_accepted": 1, "angle_from_the_leaving_atom": 91}, {"atoms": "Si2–F4", "group": "F", "length_ang": 1.639, "bond_order": 0.61, "charge": -0.6, "hydrogen_bonds_accepted": 0, "angle_from_the_leaving_atom": 120}, {"atoms": "Si2–O7", "group": "OH", "length_ang": 1.703, "bond_order": 0.64, "charge": -0.81, "hydrogen_bonds_accepted": 1, "angle_from_the_leaving_atom": 123}]}, {"point": "saddle 2", "what": "Between the two ends of its descents, Si2–O9 forms and H15 moves from O8 to O6.", "unstable_mode_per_cm": "73i", "that_mode_mostly_changes": ["Si2–O9"], "free_energy_at_25_C_kJ_per_mol": {"ωB97M-V": 123.4, "PBE0-D3(BJ)": 135.3, "r²SCAN-D4": 125.1, "LC-ωPBE-D3(BJ)": 128.9, "CCSD(T)": 133.2, "ωB97M-V in C-PCM": 145.9}, "energy_without_thermal_terms_by_ωB97M-V_kJ_per_mol": 62.2, "centre": "Si2", "centre's_charge": 1.9, "centre's_neighbours": [{"atoms": "Si2–C5", "group": "CH₃, which leaves", "length_ang": 1.864, "bond_order": 0.81, "charge": -0.92}, {"atoms": "Si2–F1", "group": "F", "length_ang": 1.679, "bond_order": 0.54, "charge": -0.63, "hydrogen_bonds_accepted": 0, "angle_from_the_leaving_atom": 97}, {"atoms": "Si2–F3", "group": "F", "length_ang": 1.761, "bond_order": 0.44, "charge": -0.57, "hydrogen_bonds_accepted": 1, "angle_from_the_leaving_atom": 92}, {"atoms": "Si2–F4", "group": "F", "length_ang": 1.64, "bond_order": 0.59, "charge": -0.61, "hydrogen_bonds_accepted": 0, "angle_from_the_leaving_atom": 110}, {"atoms": "Si2–O6", "group": "OH₂", "length_ang": 1.799, "bond_order": 0.51, "charge": -0.68, "hydrogen_bonds_accepted": 0, "angle_from_the_leaving_atom": 150}, {"atoms": "Si2–O9", "group": "OH₂", "length_ang": 2.699, "bond_order": 0.09, "charge": -0.77, "hydrogen_bonds_accepted": 0, "angle_from_the_leaving_atom": 78}], "other_changing_bonds": [{"atoms": "O6–H15", "length_ang": 1.044, "bond_order": 0.61}, {"atoms": "O8–H15", "length_ang": 1.472, "bond_order": 0.21}]}, {"point": "intermediate 2", "what": "an adduct", "molecules": "SiCH₇O₂F₃ + H₃O⁺ + H₂O", "free_energy_at_25_C_kJ_per_mol": {"ωB97M-V": 97.1, "PBE0-D3(BJ)": 109.1, "r²SCAN-D4": 99.3, "LC-ωPBE-D3(BJ)": 103.2, "CCSD(T)": 108.1, "ωB97M-V in C-PCM": 115.4}, "energy_without_thermal_terms_by_ωB97M-V_kJ_per_mol": 20.8, "centre": "Si2", "centre's_charge": 1.87, "centre's_neighbours": [{"atoms": "Si2–C5", "group": "CH₃, which leaves", "length_ang": 1.883, "bond_order": 0.77, "charge": -0.92}, {"atoms": "Si2–F1", "group": "F", "length_ang": 1.672, "bond_order": 0.55, "charge": -0.62, "hydrogen_bonds_accepted": 0, "angle_from_the_leaving_atom": 167}, {"atoms": "Si2–F3", "group": "F", "length_ang": 1.722, "bond_order": 0.48, "charge": -0.58, "hydrogen_bonds_accepted": 1, "angle_from_the_leaving_atom": 98}, {"atoms": "Si2–F4", "group": "F", "length_ang": 1.673, "bond_order": 0.54, "charge": -0.63, "hydrogen_bonds_accepted": 0, "angle_from_the_leaving_atom": 97}, {"atoms": "Si2–O7", "group": "OH₂", "length_ang": 1.988, "bond_order": 0.35, "charge": -0.69, "hydrogen_bonds_accepted": 0, "angle_from_the_leaving_atom": 89}, {"atoms": "Si2–O9", "group": "OH₂", "length_ang": 2.005, "bond_order": 0.33, "charge": -0.68, "hydrogen_bonds_accepted": 0, "angle_from_the_leaving_atom": 88}]}, {"point": "saddle 3", "what": "Between the two ends of its descents, Si2–O8 breaks.", "unstable_mode_per_cm": "57i", "that_mode_mostly_changes": ["Si2–O8"], "free_energy_at_25_C_kJ_per_mol": {"ωB97M-V": 93.6, "PBE0-D3(BJ)": 103.3, "r²SCAN-D4": 93.2, "LC-ωPBE-D3(BJ)": 99.9, "CCSD(T)": 101.3, "ωB97M-V in C-PCM": 113.3}, "energy_without_thermal_terms_by_ωB97M-V_kJ_per_mol": 36.9, "note": "By ωB97M-V, with the thermal terms, it lies under a neighbouring minimum, and so is no barrier from that side.", "centre": "Si2", "centre's_charge": 1.93, "centre's_neighbours": [{"atoms": "Si2–C5", "group": "CH₃, which leaves", "length_ang": 1.841, "bond_order": 0.81, "charge": -0.94}, {"atoms": "Si2–F1", "group": "F", "length_ang": 1.634, "bond_order": 0.6, "charge": -0.59, "hydrogen_bonds_accepted": 0, "angle_from_the_leaving_atom": 111}, {"atoms": "Si2–F3", "group": "F", "length_ang": 1.647, "bond_order": 0.58, "charge": -0.58, "hydrogen_bonds_accepted": 1, "angle_from_the_leaving_atom": 109}, {"atoms": "Si2–F4", "group": "F", "length_ang": 1.687, "bond_order": 0.53, "charge": -0.57, "hydrogen_bonds_accepted": 1, "angle_from_the_leaving_atom": 102}, {"atoms": "Si2–O6", "group": "OH₂", "length_ang": 1.97, "bond_order": 0.36, "charge": -0.68, "hydrogen_bonds_accepted": 0, "angle_from_the_leaving_atom": 97}, {"atoms": "Si2–O8", "group": "OH₂", "length_ang": 2.961, "bond_order": 0.06, "charge": -0.78, "hydrogen_bonds_accepted": 0, "angle_from_the_leaving_atom": 178}]}, {"point": "intermediate 3", "what": "an adduct", "molecules": "SiCH₅OF₃ + H₃O⁺ + 2 H₂O", "free_energy_at_25_C_kJ_per_mol": {"ωB97M-V": 62.9, "PBE0-D3(BJ)": 66.9, "r²SCAN-D4": 62.8, "LC-ωPBE-D3(BJ)": 66.5, "CCSD(T)": 69.7, "ωB97M-V in C-PCM": 79.3}, "energy_without_thermal_terms_by_ωB97M-V_kJ_per_mol": -3.7, "centre": "Si2", "centre's_charge": 1.95, "centre's_neighbours": [{"atoms": "Si2–C5", "group": "CH₃, which leaves", "length_ang": 1.847, "bond_order": 0.81, "charge": -0.94}, {"atoms": "Si2–F1", "group": "F", "length_ang": 1.629, "bond_order": 0.61, "charge": -0.59, "hydrogen_bonds_accepted": 0, "angle_from_the_leaving_atom": 121}, {"atoms": "Si2–F3", "group": "F", "length_ang": 1.629, "bond_order": 0.61, "charge": -0.59, "hydrogen_bonds_accepted": 0, "angle_from_the_leaving_atom": 123}, {"atoms": "Si2–F4", "group": "F", "length_ang": 1.668, "bond_order": 0.56, "charge": -0.63, "hydrogen_bonds_accepted": 0, "angle_from_the_leaving_atom": 99}, {"atoms": "Si2–O7", "group": "OH₂", "length_ang": 2.019, "bond_order": 0.33, "charge": -0.71, "hydrogen_bonds_accepted": 0, "angle_from_the_leaving_atom": 87}]}, {"point": "saddle 4", "what": "Between the two ends of its descents, Si2–O6 forms, Si2–C5 breaks, H14 moves from O9 to O6, H15 moves from O6 to C5 and H17 moves from O7 to O8.", "unstable_mode_per_cm": "1158i", "that_mode_mostly_changes": ["O6–H15", "C5–H15"], "free_energy_at_25_C_kJ_per_mol": {"ωB97M-V": 185.1, "PBE0-D3(BJ)": 178.3, "r²SCAN-D4": 164.7, "LC-ωPBE-D3(BJ)": 182.0, "CCSD(T)": 198.6, "ωB97M-V in C-PCM": 198.5}, "energy_without_thermal_terms_by_ωB97M-V_kJ_per_mol": 122.1, "centre": "Si2", "centre's_charge": 2.0, "centre's_neighbours": [{"atoms": "Si2–C5", "group": "CH₄, which leaves", "length_ang": 2.021, "bond_order": 0.46, "charge": -0.89}, {"atoms": "Si2–F1", "group": "F", "length_ang": 1.629, "bond_order": 0.61, "charge": -0.59, "hydrogen_bonds_accepted": 0, "angle_from_the_leaving_atom": 114}, {"atoms": "Si2–F3", "group": "F", "length_ang": 1.666, "bond_order": 0.53, "charge": -0.63, "hydrogen_bonds_accepted": 0, "angle_from_the_leaving_atom": 87}, {"atoms": "Si2–F4", "group": "F", "length_ang": 1.673, "bond_order": 0.54, "charge": -0.63, "hydrogen_bonds_accepted": 0, "angle_from_the_leaving_atom": 86}, {"atoms": "Si2–O6", "group": "OH₂", "length_ang": 3.126, "bond_order": 0, "charge": -0.67, "hydrogen_bonds_accepted": 1, "angle_from_the_leaving_atom": 56}, {"atoms": "Si2–O7", "group": "OH", "length_ang": 1.678, "bond_order": 0.68, "charge": -0.83, "hydrogen_bonds_accepted": 1, "angle_from_the_leaving_atom": 131}], "other_changing_bonds": [{"atoms": "C5–H15", "length_ang": 1.318, "bond_order": 0.47}, {"atoms": "O6–H15", "length_ang": 1.338, "bond_order": 0.31}, {"atoms": "O7–H17", "length_ang": 1.472, "bond_order": 0.2}, {"atoms": "O8–H17", "length_ang": 1.044, "bond_order": 0.61}]}, {"point": "the products' complex", "molecules": "SiHOF₃ + CH₄ + H₃O⁺ + 2 H₂O", "energy_without_thermal_terms_by_ωB97M-V_kJ_per_mol": -77.1, "centre": "Si2", "centre's_charge": 2.15, "centre's_neighbours": [{"atoms": "Si2–C5", "group": "CH₄, which leaves", "length_ang": 3.774, "bond_order": 0, "charge": -0.67}, {"atoms": "Si2–F1", "group": "F", "length_ang": 1.587, "bond_order": 0.66, "charge": -0.57, "hydrogen_bonds_accepted": 0}, {"atoms": "Si2–F3", "group": "F", "length_ang": 1.584, "bond_order": 0.66, "charge": -0.57, "hydrogen_bonds_accepted": 0}, {"atoms": "Si2–F4", "group": "F", "length_ang": 1.585, "bond_order": 0.66, "charge": -0.57, "hydrogen_bonds_accepted": 0}, {"atoms": "Si2–O7", "group": "OH", "length_ang": 1.591, "bond_order": 0.82, "charge": -0.9, "hydrogen_bonds_accepted": 1}], "imaginary_modes_counted_as_real_per_cm": ["42i"]}], "barrier": {"range_over_the_methods_kJ_per_mol": 33.9, "that_range_as_percent_of_ωB97M-V's_barrier": 18, "by_ωB97M-V_it_runs": "from the separate reactants to saddle 4", "its_parts_by_ωB97M-V_kJ_per_mol": {"energy_in_a_vacuum": 202.6, "the_continuum": -80.5, "zero_point_energy": 3.9, "thermal_enthalpy": -6.9, "minus_T_times_entropy": 65.9}, "the_same_rise_by_the_structures'_B3LYP-D4_kJ_per_mol": 190.1}, "rates": [{"celsius": 25, "barrier_by_ωB97M-V_kJ_per_mol": 185.1, "log10_of_the_rate_per_second_with_1_mol_per_L_of_etchant": {"ωB97M-V": -19.6, "PBE0-D3(BJ)": -18.4, "r²SCAN-D4": -16.1, "LC-ωPBE-D3(BJ)": -19.1}, "log10_of_the_dilute_rate_constant_from_the_separate_reactants_by_ωB97M-V_L_per_mol_s": -19.6}, {"celsius": 80, "barrier_by_ωB97M-V_kJ_per_mol": 196.9, "log10_of_the_rate_per_second_with_1_mol_per_L_of_etchant": {"ωB97M-V": -16.3, "PBE0-D3(BJ)": -15.2, "r²SCAN-D4": -13.2, "LC-ωPBE-D3(BJ)": -15.8, "CCSD(T)": -18.3, "ωB97M-V in C-PCM": -18.2}}, {"celsius": 160, "barrier_by_ωB97M-V_kJ_per_mol": 213.9, "log10_of_the_rate_per_second_with_1_mol_per_L_of_etchant": {"ωB97M-V": -12.8, "PBE0-D3(BJ)": -12.0, "r²SCAN-D4": -10.4, "LC-ωPBE-D3(BJ)": -12.5, "CCSD(T)": -14.5, "ωB97M-V in C-PCM": -14.5}}], "net_reaction": {"about": "That bond's reaction with the neutral reagent, between separate molecules in the continuum with no explicit water, each at 1 mol/L but for water, which is pure. Against eight measured equilibria, ωB97M-V's net reactions are 28 kJ/mol (109%) too favourable for the four in which HF replaces a borate's OH, and 6 (47%) off on average for the rest.", "smiles": "C[Si](F)(F)F + O >> C + O[Si](F)(F)F", "free_energy_at_25_C_kJ_per_mol": {"ωB97M-V": -81.3, "PBE0-D3(BJ)": -76.2, "r²SCAN-D4": -86.6, "LC-ωPBE-D3(BJ)": -76.2, "CCSD(T)": -84.9, "ωB97M-V in C-PCM": -90.8}, "energy_without_thermal_terms_by_ωB97M-V_kJ_per_mol": -70.7}, "other_saddles_or_held_points": {"about": "These are the structures' own B3LYP-D4 energies, with no thermal terms, above the reactants' complex. None is on the paths above.", "list": [{"between": ["the products' complex", "intermediate 1"], "is_a_saddle": true, "energy_kJ_per_mol": 156.9, "changing_bonds_ang": ["Si–C 2.01", "C–H 1.33", "O–H 1.32"]}, {"between": ["the reactants' complex", "the products' complex"], "is_a_saddle": true, "energy_kJ_per_mol": 171.8, "changing_bonds_ang": ["Si–C 2.01", "C–H 1.31", "O–H 1.03", "O–H 1.52", "O–H 1.35"]}]}, "starts_in_the_search": 9839, "series": ["Si–CH₃, with OH or F on the centre, in which what changes is the number of F groups on the centre", "SiF₃ bound to an organic group, in which what changes is the group that leaves", "SiF₃ bound to a bridging C, in which what changes is the group that leaves", "SiF₃–CH₃ with each etchant"], "structures_ang": {"the separate cluster": ["C -0.373 -0.771 -0.523", "Si 0.302 0.623 0.422", "F 0.434 0.323 1.987", "F 1.766 1.061 -0.048", "F -0.587 1.948 0.321", "H 0.281 -1.651 -0.417", "H -0.444 -0.506 -1.590", "H -1.378 -1.027 -0.152"], "the reactants' complex": ["F -1.710 0.015 0.781", "Si -0.734 -1.170 1.238", "F -0.311 -1.905 -0.120", "F 0.596 -0.437 1.748", "C -1.467 -2.282 2.466", "O 2.394 1.440 0.355", "O -1.445 2.190 -1.183", "O 0.790 -0.897 -2.669", "O 0.965 1.514 -1.784", "H -0.744 -3.067 2.740", "H -2.370 -2.756 2.051", "H -1.742 -1.717 3.370", "H 1.526 1.505 -0.928", "H 2.500 2.309 0.774", "H 1.928 0.895 1.012", "H -1.730 1.627 -0.443", "H -1.520 3.101 -0.854", "H 1.643 -1.269 -2.947", "H 0.497 -1.456 -1.929", "H 0.919 0.555 -2.141", "H 0.014 1.804 -1.538"], "saddle 1": ["F 2.232 2.235 0.480", "Si 1.785 1.030 -0.604", "F 0.801 0.346 -1.775", "F 2.573 1.862 -1.798", "C 2.767 -0.404 0.017", "O -2.032 1.193 -0.721", "O 0.183 1.091 0.338", "O -2.768 -1.403 -0.031", "O -0.598 -1.383 1.230", "H 2.698 -1.271 -0.657", "H 3.826 -0.120 0.117", "H 2.411 -0.713 1.013", "H -0.218 -0.485 1.028", "H -1.995 1.351 -1.679", "H -2.414 0.292 -0.606", "H -0.782 1.159 -0.177", "H 0.180 1.709 1.092", "H -3.569 -1.507 0.512", "H -2.816 -2.095 -0.713", "H -0.735 -1.443 2.195", "H -1.529 -1.443 0.742"], "intermediate 1": ["F -1.517 -1.863 -2.499", "Si -1.436 -1.073 -0.993", "F -1.426 -0.036 0.470", "F -3.072 -1.013 -0.913", "C -0.521 -2.419 -0.095", "O 0.310 2.328 -0.870", "O -0.649 0.240 -1.740", "O 2.073 1.659 0.980", "O 0.388 0.130 2.167", "H 0.507 -2.081 0.118", "H -0.462 -3.348 -0.678", "H -0.997 -2.634 0.875", "H 1.004 2.114 -0.170", "H 0.755 -0.756 2.347", "H -0.382 2.867 -0.444", "H -0.466 0.132 -2.687", "H -0.134 1.406 -1.225", "H 2.861 1.218 0.616", "H 2.405 2.395 1.524", "H 1.123 0.706 1.741", "H -0.364 0.029 1.478"], "saddle 2": ["F 2.232 -0.635 1.386", "Si 0.602 -0.540 0.993", "F -0.970 -0.186 0.281", "F 0.128 0.037 2.453", "C 0.285 -2.376 0.915", "O 1.043 1.004 0.182", "O -2.408 1.805 0.611", "O -0.093 2.010 -1.824", "O 1.336 -1.143 -1.533", "H -0.282 -2.656 1.820", "H 1.219 -2.955 0.907", "H -0.321 -2.660 0.045", "H -3.052 1.862 -0.125", "H 1.991 1.217 0.131", "H 0.544 1.399 -0.646", "H -2.914 1.715 1.444", "H -1.818 0.970 0.479", "H -0.934 2.435 -1.586", "H -0.328 1.331 -2.479", "H 2.058 -0.587 -1.865", "H 1.682 -2.047 -1.589"], "intermediate 2": ["F 1.138 -0.978 0.410", "Si -0.248 -1.001 -0.526", "F -1.225 -0.643 0.845", "F -0.410 -2.657 -0.343", "C -1.567 -0.777 -1.851", "O -0.405 0.670 2.861", "O 0.186 0.933 -0.675", "O 1.259 2.078 1.576", "O 1.087 -1.264 -2.000", "H -1.386 0.086 -2.510", "H -2.554 -0.643 -1.382", "H -1.623 -1.674 -2.487", "H -0.759 0.085 2.117", "H 2.199 1.894 1.744", "H 0.320 1.275 2.429", "H -0.528 1.518 -0.976", "H 0.620 1.371 0.102", "H 0.020 0.095 3.525", "H 1.154 3.041 1.663", "H 0.783 -1.753 -2.783", "H 1.939 -1.655 -1.737"], "saddle 3": ["F -1.158 -1.272 -1.613", "Si -1.081 0.046 -0.651", "F 0.059 1.077 -0.059", "F -0.957 -0.926 0.722", "C -2.749 0.794 -0.434", "O -0.625 0.932 -2.350", "O 2.231 0.831 1.729", "O 1.632 -1.061 -1.077", "O 1.112 -1.281 2.299", "H -2.829 1.238 0.571", "H -3.521 0.013 -0.519", "H -2.960 1.574 -1.178", "H 3.113 0.707 1.338", "H 0.048 1.636 -2.339", "H -0.449 0.370 -3.126", "H 1.661 -0.361 2.092", "H 2.140 -0.915 -0.265", "H 1.546 -2.024 -1.134", "H 1.658 1.149 1.003", "H 0.282 -1.231 1.751", "H 0.848 -1.297 3.238"], "intermediate 3": ["F -1.747 0.386 -0.349", "Si -1.438 0.882 1.173", "F -1.606 -0.286 2.295", "F -2.993 1.439 1.407", "C -0.514 2.451 1.487", "O 1.480 0.666 -1.497", "O 0.354 -0.012 0.916", "O 0.057 -2.623 0.104", "O 0.487 -1.585 -2.193", "H -0.008 2.384 2.464", "H 0.266 2.611 0.726", "H -1.187 3.319 1.501", "H 1.111 -2.113 -2.724", "H 2.442 0.762 -1.591", "H 1.090 1.440 -1.939", "H 0.844 0.324 0.126", "H 0.279 -0.987 0.770", "H -0.834 -2.995 0.220", "H 0.675 -3.317 0.386", "H 0.319 -2.072 -1.300", "H 0.923 -0.674 -1.981"], "saddle 4": ["F 0.185 0.630 3.253", "Si 0.440 0.143 1.720", "F -1.168 0.315 1.319", "F 2.046 -0.209 2.028", "C 0.190 -1.842 1.437", "O 0.630 -1.257 -1.069", "O 0.846 1.361 0.640", "O -0.694 2.312 -1.105", "O -1.401 0.128 -2.247", "H -0.743 -2.289 1.065", "H 1.039 -2.536 1.416", "H -0.017 -1.706 2.521", "H 1.451 -0.796 -1.312", "H -0.111 -0.770 -1.519", "H 0.447 -1.318 0.255", "H 1.790 1.554 0.529", "H -0.031 1.963 -0.378", "H -1.015 1.489 -1.629", "H -0.207 2.893 -1.718", "H -2.287 -0.175 -1.985", "H -1.392 0.110 -3.219"], "the products' complex": ["F -3.107 -2.248 1.039", "Si -1.573 -1.879 0.864", "F -0.902 -2.105 2.281", "F -0.968 -2.943 -0.142", "C 2.057 -1.013 0.302", "O 0.568 2.487 -0.811", "O -1.354 -0.377 0.388", "O -0.032 1.727 1.415", "O -0.773 0.429 -1.998", "H 1.755 -2.067 0.224", "H 3.147 -0.935 0.177", "H 1.553 -0.428 -0.480", "H 0.179 3.353 -1.018", "H 0.104 1.824 -1.386", "H 0.279 2.132 0.393", "H -0.549 0.901 1.210", "H -1.176 -0.108 -0.576", "H 1.773 -0.622 1.290", "H 0.765 1.445 1.900", "H -1.530 0.622 -2.577", "H -0.218 -0.197 -2.493"]}, "run_times": ["search by a learned potential (OrbMol-v2) plus a model of solvation, 2 runs (13 to 21 atoms): 310 to 1,572 s each on 16 vCPUs (AMD EPYC).", "convergence of saddles, with the descents to their ends, by B3LYP-D4 in C-PCM water, in PySCF, 8 runs (21 atoms): 418 to 1,763 s each on 8 vCPUs (AMD EPYC, Intel Xeon).", "relaxation of the lowest candidates by B3LYP-D4 in C-PCM water, in PySCF, 5 runs (21 atoms): 292 to 495 s each on 8 vCPUs (AMD EPYC, Intel Xeon).", "vibrations by B3LYP-D4 in C-PCM water, in PySCF, 9 runs (21 atoms): 306 to 716 s each on 16 vCPUs (AMD EPYC, Intel Xeon).", "search by a learned potential (OrbMol-v2) plus a model of solvation, 4 runs (3 to 8 atoms): 10 to 93 s each on 4 vCPUs (AMD EPYC).", "relaxation of the lowest candidates by B3LYP-D4 in C-PCM water, in PySCF, 5 runs (3 to 13 atoms): 16 to 107 s each on 4 vCPUs (AMD EPYC).", "vibrations by B3LYP-D4 in C-PCM water, in PySCF, 5 runs (3 to 13 atoms): 7 to 149 s each on 4 vCPUs (AMD EPYC, Intel Xeon).", "def2-TZVPD single points in PySCF, in four functionals in SMD water, and in ωB97M-V also in C-PCM and a vacuum, 14 runs (3 to 21 atoms): 18 to 402 s each on 4 vCPUs (AMD EPYC, Intel Xeon)."]}